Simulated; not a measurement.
{"formula": "KSrScSi2O7", "space_group": "P2_1/c", "property": "band gap", "method": {"name": "HSE06, without phonons or spin–orbit coupling, but for the values that name the coupling", "program": "dft"}, "structure": {"cell": {"a": 9.448, "b": 5.482, "c": 13.693, "beta": 117.5}, "sites": [["K", "4e", 0.0091, 0.2323, 0.1397], ["Sr", "4e", 0.4713, 0.2297, 0.3258], ["Sc", "4e", 0.266, 0.2356, 0.5238], ["Si", "4e", 0.1677, 0.7424, 0.1431], ["Si", "4e", 0.3309, 0.7216, 0.3834], ["O", "4e", 0.0207, 0.2328, 0.4403], ["O", "4e", 0.1754, 0.7004, 0.7649], ["O", "4e", 0.2629, 0.011, 0.6527], ["O", "4e", 0.2637, 0.5344, 0.622], ["O", "4e", 0.3078, 0.0598, 0.9102], ["O", "4e", 0.3275, 0.5904, 0.9724], ["O", "4e", 0.4843, 0.7482, 0.3602]], "relaxed_in": "r²SCAN", "starting_structure": "a measured one from the Crystallography Open Database"}, "values": {"band_gap_eV": 6.75, "gap_type": "direct", "valence_top_at": "Γ", "conduction_bottom_at": "Γ", "least_direct_gap_eV": 6.75, "band_gap_with_spin_orbit_eV": 6.75}, "ground_state": {"method": "r²SCAN", "program": "dft", "energy_above_hull_meV_per_atom": 0, "band_gap_eV": 5.66, "magnetic_order": "none"}, "notes_on_the_results": {"notes": ["Spin–orbit coupling doesn't change the gap in r²SCAN on this structure, and so is taken not to change HSE06's."], "on_the_method": {"known_error": "In our tests on 19 crystals other than halides to which it gave over 6 eV, HSE06 missed the measured gap, mostly an edge of absorption, by 0.65 eV on average, and was usually too narrow."}}, "run_times": {"this_property": ["HSE06 single point with band energies (48 atoms, 12 k-points, bands at 6 k-points): 45 s on 16 vCPUs (AMD EPYC).", "r²SCAN+SOC single point with band energies (48 atoms, 18 k-points, with a search for the band edges over many further k-points): 50 s on 16 vCPUs (AMD EPYC).", "Together these used 25 vCPU-minutes.", "Of these, the runs added for a study of the band edges with spin–orbit coupling (methods run: r²SCAN+SOC) used 13 vCPU-minutes.", "A calculation may also rest on runs that weren't added for it."]}}